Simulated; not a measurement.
{"formula": "PrFe4As12", "space_group": "Im-3", "property": "orbital make-up of the electronic states", "method": {"name": "r²SCAN, with Löwdin's projections of the states", "program": "our DFT code", "known_error": "In our tests on 61 crystals, our DFT code and VASP agreed within 0.05 eV on a centre and 1 point on a share nine times in ten, but another choice of orbitals often changes a share by 10 to 60% of itself, and typically moves a centre by 0.1 eV, or by 0.3 for an early metal's d and 0.7 for a metal's p."}, "notes": ["Our DFT code projects the states on free atoms' orbitals, made orthogonal by Löwdin's method, and our own script averages over energy, so counts and shares are approximate.", "A shell's centre is the mean energy of the middle 80% of its filled states, over all its element's atoms, and its marks are the means around their 10% and 90% points. Its count includes its share of the bonds, so a formally empty shell has one too.", "Energies are from the Fermi level, and states are counted down to −12 eV, or −17 for Pr 5d, As 4s and As 4p. A shell may have gaps between its marks, so its centre is a mean and needn't be a level. Weight in a distant band can pull a mark far out, and the centre too.", "Densities of states are of both spins, and are converged to about 5%, except beside narrow peaks and in dips. Those at the Fermi level are averaged over about 0.1 eV, so beside a steep edge they take in its tail.", "The rest of the states lies in shells that aren't named, such as most elements' outer s, or in no orbital, as between the atoms. Most metals' empty p shells aren't projected on, so their neighbours' counts and shares take in part of that weight.", "The d shell of Pr is wide enough to take in part of the neighbours' states, so its weight in the filled states and at the Fermi level can be too high.", "The remaining notes are on the crystal's structure and ground state.", "Pr is calculated as trivalent, with its 4f electrons held in the core, so their moment and levels are left out. Its PAW file is pslibrary's, regenerated with an added f projector that was set by agreement with VASP."], "caution": "The crystal's structure or ground state is in some doubt; see the notes after the results.", "structure": {"cell": {"a": 8.305}, "sites": [["Pr", "2a", 0, 0, 0], ["Fe", "8c", 0.25, 0.25, 0.25], ["As", "24g", 0, 0.155, 0.344]], "relaxed_in": "r²SCAN", "starting_structure": "a calculated one from the Materials Project"}, "values": {"filled_shells": {"Pr 5d": {"electrons_per_atom": 2.3, "centre_eV": null, "lower_mark_eV": null, "upper_mark_eV": -0.7}, "Fe 3d": {"electrons_per_atom": 7.0, "centre_eV": -1.37, "lower_mark_eV": -3.6, "upper_mark_eV": -0.4}, "As 4s": {"electrons_per_atom": 1.7, "centre_eV": -10.83, "lower_mark_eV": -13.4, "upper_mark_eV": -6.0}, "As 4p": {"electrons_per_atom": 3.4, "centre_eV": -3.38, "lower_mark_eV": -7.8, "upper_mark_eV": -0.9}}, "states_at_the_fermi_level_per_eV_per_atom": 0.33, "mean_states_per_eV_per_atom_in_ranges_from_the_fermi_level": {"−1.5 to 0 eV": 1.04, "−0.3 to 0 eV": 0.65, "0 to 0.3 eV": 0.17, "0 to 1.5 eV": 0.21}, "shares_at_the_fermi_level_percent": {"Fe 3d": 68, "As 4p": 26, "As 4s": 1, "Pr 5d": 1, "the rest": 3}, "states_at_the_fermi_level_per_eV_per_atom_of_its_element": {"Pr 5d": 0.073, "Fe 3d": 0.95, "As 4s": 0.007, "As 4p": 0.12}}, "ground_state": {"method": "r²SCAN", "program": "our DFT code", "energy_above_hull_meV_per_atom": 0, "magnetic_order_without_4f_moments": "ferromagnetic", "kind_of_order_is_decided_in_this_method": false}, "notes_on_the_results": {"notes": ["Part of Pr 5d lies far down, among the s bands, which pull its lower mark down to −10.9 eV, and can pull its centre too, which comes out at −3.89 eV, so neither is given as a value.", "Within 1.5 eV of the Fermi level the density of states, per eV and atom and averaged over about 0.1 eV, is highest (1.61) at −0.55 eV. It stays above half of that from −1.53 to −0.33 eV, which reaches beyond those 1.5 eV. Unaveraged, it is under 0.002, as in a gap or a very light band, from about +0.64 to +0.94 eV.", "The remaining notes are on the crystal's structure and ground state.", "The magnetic order is undecided, since the lowest states are too close to rank with confidence. DFT often gives a metal weak moments, outside its 4f shells, that the real one lacks, so this one's may not be real. In the real crystal, ordered 4f spins can induce such weak moments, and set their order."]}, "run_times": {"this_property": ["Our DFT code, r²SCAN single point with density of states (17 atoms, 6×6×6 k-mesh, 11×11×11 k-mesh for the density of states, spin-polarised): 54 s on 16 vCPUs (AMD EPYC)."]}}